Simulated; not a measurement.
{"formula": "Mg8In3", "space_group": "C2/m", "property": "Bader charges", "method": {"name": "r²SCAN, with Bader's analysis of the density", "program": "our DFT code", "known_error": "In our tests on over 100 crystals, our DFT code's and VASP's mean charges of an element differed by 0.01 e in the median, and by about 0.3 e at most, in perchlorates, where our DFT code's match a calculation with all the electrons."}, "notes": ["Sites are numbered by element in the order of the structure's list, and are given only where an element's atoms differ by 0.05 e or more.", "A Bader charge is not an oxidation state: in a salt it's usually smaller, and in an alloy it also counts how the atoms share the space.", "Our own script averages the atoms' charges, and gives any maximum of the density on a bond between two like atoms of a non-metal or metalloid to those atoms.", "Electrons between the atoms, as in an electride, count as an atom's unless the density has a maximum there."], "structure": {"cell": {"a": 9.96, "b": 4.468, "c": 11.479, "beta": 105.03}, "sites": [["Mg", "4i", 0.1795, 0, 0.2712], ["Mg", "4i", 0.2745, 0, 0.9109], ["Mg", "4i", 0.3663, 0, 0.5461], ["Mg", "4i", 0.4535, 0, 0.1817], ["In", "2a", 0, 0, 0], ["In", "4i", 0.0971, 0, 0.6401]], "relaxed_in": "r²SCAN", "starting_structure": "a calculated one from the Alexandria database"}, "values": {"mean_charges_e": {"Mg": 1.14, "In": -3.04}, "charges_of_unlike_sites_e": {"Mg1": 1.16, "Mg2": 1.18, "Mg3": 1.22, "Mg4": 1.0, "In1": -3.35, "In2": -2.89}, "mean_basin_volumes_Å3": {"Mg": 10.9, "In": 53.1}}, "ground_state": {"method": "r²SCAN", "program": "our DFT code", "energy_above_hull_meV_per_atom": 18, "magnetic_order": "none"}, "run_times": {"this_property": ["Our DFT code, r²SCAN single point with Bader charges (11 atoms, 384 k-points): 17 s on 16 vCPUs (AMD EPYC)."]}}